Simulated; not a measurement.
{"formula": "Ag4Au8Si", "space_group": "Pmm2", "property": "optical response and colour of a metal", "method": {"name": "r²SCAN", "program": "dft", "known_error": "In our tests on 21 metals, its reflectance near 633 nm missed the measured one by 4 percentage points in the median, but by 19 to 28 in copper, TiN and AuAl₂, and in an earlier test by 38 in VN."}, "notes": ["The spectrum is that of independent particles, without local fields or spin–orbit coupling. The free electrons' damping isn't calculated, but taken as 0.1 eV. The transitions between bands are smeared by 0.1 eV, and their lifetimes, which would smooth peaks and dips, are left out.", "A reflectance is a flat surface's at normal incidence, and the colour is that of its mirror reflection in daylight. They and ε are means over polarisations. The film is free-standing and has that mean ε, and the sunlight is AM1.5G. The sphere is far smaller than the wavelength, and a value for a range is a mean over photon energy.", "r²SCAN puts the filled d bands of Ag and Au too high, so any transitions from them begin too low, in a true metal by some tenths of an eV.", "The lowest plasmon is taken as the first energy at which ε₁ rises through zero with an ε₂ under 2, or under 5 if that zero is sharp."], "structure": {"cell": {"a": 4.086, "b": 4.099, "c": 14.14}, "sites": [["Ag", "1a", 0, 0, 0], ["Ag", "1b", 0, 0.5, 0.4411], ["Ag", "1c", 0.5, 0, 0.1473], ["Ag", "1d", 0.5, 0.5, 0.593], ["Au", "1a", 0, 0, 0.2946], ["Au", "1a", 0, 0, 0.5841], ["Au", "1b", 0, 0.5, 0.1461], ["Au", "1b", 0, 0.5, 0.8465], ["Au", "1c", 0.5, 0, 0.4422], ["Au", "1c", 0.5, 0, 0.8461], ["Au", "1d", 0.5, 0.5, 0.002], ["Au", "1d", 0.5, 0.5, 0.293], ["Si", "1a", 0, 0, 0.7484]], "relaxed_in": "r²SCAN", "starting_structure": "a calculated one from the Alexandria database"}, "values": {"unscreened_plasma_energy_of_free_electrons_eV": 5.52, "least_unscreened_plasma_energy_over_polarisations_eV": 4.46, "polarisation_of_plasmon_and_onset": "along b", "lowest_plasmon_eV": null, "interband_onset_eV": null, "reflectance_percent": {"450 nm": 53, "550 nm": 81, "633 nm": 84, "650 nm": 84}, "permittivity_at_633_nm": {"ε1": -18, "ε2": 7.8}, "interband_ε2": {"0.5 eV": 146, "0.75 eV": 79, "1 eV": 41, "1.25 eV": 29, "1.5 eV": 18, "2 eV": 6.8, "3 eV": 5.9, "5 eV": 4.7}, "plasmonic_quality_−ε1/ε2_at_633_nm": 2.4, "colour_CIELAB": {"L*": 92, "a*": -4, "b*": 21, "C*": 21}, "sunlight_absorbed_by_an_opaque_piece_percent": 21, "daylight_through_a_10_nm_film_percent": 45, "width_of_hyperbolic_range_eV": 0.0, "absorption_of_a_small_sphere_in_water_um2_per_um3": {"400 to 700 nm": 31, "700 to 1350 nm": 2.1}, "mean_interband_ε2_from_800_to_2500_nm": 56}, "ground_state": {"method": "r²SCAN", "program": "dft", "energy_above_hull_meV_per_atom": 51, "magnetic_order": "none"}, "notes_on_the_results": {"notes": ["The free electrons' plasma energy is 5.52 eV (5.8 along a, 6.1 along b and 4.5 along c). The plasmon is given for light polarised along b, where the crystal conducts best. That polarisation's ε₁ first rises through zero at 5.92 eV, but with an ε₂ of 3.6 that is too damped to count as a plasmon. With such a loss a zero counts only if its width is under a fifth of its energy, and this one's width is more than that energy. That polarisation has no plasmon up to 23 eV.", "Up to 8 eV, the mean ε₂ of the transitions between bands has a local peak of 6.0 at 3.2 eV. For light polarised along b, the ε₂ of the transitions between bands is already over 1 at 0.3 eV, the lowest energy that is looked at, so no onset is given.", "At 633 nm, depending on the polarisation, it reflects 85% along a, 83% along b and 85% along c, a contrast of 2 points.", "The absorption of a small sphere of it in water has no strong, clear peak between 0.5 and 5 eV, but rises to 87 μm² per μm³ by 5 eV. The sphere's plasmon needs ε₁ near −3.5 and a small ε₂.", "From 5.90 eV to 6.17 eV, ε₁ is negative for one polarisation and positive for another, and that is the widest of several such stretches. But to count as hyperbolic it has to be larger in size than ε₂ in both, and no such range is 0.05 eV wide. Within that stretch it comes nearest at 5.95 eV, where ε is −0.06 + 3.6i along a, 0.02 + 3.6i along b and 0.05 + 3.8i along c."]}, "run_times": {"this_property": ["r²SCAN single point with independent-particle optics (13 atoms, 256 k-points, 128-point k-mesh for the optics, 191 bands, k·p interpolation between the k-points): 4.7 min on 4 vCPUs (Intel Xeon)."]}}